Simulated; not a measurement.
{"formula": "PuMoN3", "space_group": "P2_1/m", "property": "magnetic ground state among collinear orders", "method": {"name": "r²SCAN", "program": "dft", "known_error": "On compounds of Ce, Yb and the actinides in our tests, it told rightly whether a magnet has a net moment or is an antiferromagnet in 29 of 41, and gave moments to 30 of 43 that have no magnetic order."}, "notes": ["The moments are spins alone, and a site's is that within a sphere whose radius is about 0.4 of its atom's shortest bond.", "A label such as N1 counts that element's sites, in the structure's order.", "The values with spin–orbit coupling rest on a further run, with no atom moved and the spins started along c. All the others leave it out. A small change in an actinide's spin doesn't show that the coupling matters little.", "A partly filled 5f shell has several states in r²SCAN, and a calculation can end in one that is up to 0.1 eV per atom above the lowest, with another gap and another ranking of the magnetic orders. In our tests, r²SCAN's volumes for metals with moments on plutonium ran from 6% too small to 10% too large.", "The moments on plutonium are the spins alone, without the orbital moment, which opposes the spin and is usually as large or larger. The real moments on plutonium, and their order, may be quite different, and in many such metals they vanish. With five 5f electrons plutonium's real moment is about 1 μB at most, and with six it is zero, so a larger spin here doesn't mean a larger real moment.", "DFT can miss strong correlation in the 5f bands of plutonium, so the real states at the Fermi level may be quite different.", "r²SCAN can give a metal moments that are too large, or that the real one lacks, and can choose the wrong order."], "caution": "Some of these results are doubtful; see the notes after them.", "values": {"magnetic_order": "antiferromagnetic", "kind_of_order_is_decided_in_this_method": false, "net_moment_μB_per_formula_unit": 0.0, "site_moments_μB": {"Pu": [4.11, -4.11], "Mo": [0.15, -0.15], "N1": [0.07, -0.07], "N2": [0.04, -0.04], "N3": [0.08, -0.08]}, "with_spin_orbit": {"sizes_of_spin_moments_μB": {"Pu": 3.91, "Mo": 0.15}}, "without_it_on_the_same_k_points": {"sizes_of_spin_moments_μB": {"Pu": 4.11, "Mo": 0.15}}, "list_of_orders": [{"order": "the ground state's order (spins opposed in none of the Pu–Pu pairs at 3.81 Å, none at 3.94 Å and all at 5.66 Å)", "energy_meV_per_magnetic_atom": -2.1}, {"order": "parallel spins", "energy_meV_per_magnetic_atom": 0}, {"order": "spins opposed in all of the Pu–Pu pairs at 3.81 Å, none at 3.94 Å and none at 5.66 Å", "energy_meV_per_magnetic_atom": 8.0}, {"order": "spins opposed in none of the Pu–Pu pairs at 3.81 Å, half at 3.94 Å and half at 5.66 Å", "energy_meV_per_magnetic_atom": 8.4}]}, "structure": {"cell": {"a": 5.522, "b": 3.842, "c": 7.401, "beta": 105}, "sites": [["Pu", "2e", 0.2122, 0.25, 0.3654], ["Mo", "2e", 0.4061, 0.25, 0.8225], ["N", "2e", 0.0864, 0.25, 0.6822], ["N", "2e", 0.4771, 0.25, 0.1183], ["N", "2e", 0.56, 0.25, 0.6269]], "relaxed_in": "r²SCAN", "starting_structure": "a calculated one from the Alexandria database"}, "ground_state": {"method": "r²SCAN", "program": "dft", "energy_above_hull_meV_per_atom": 31}, "notes_on_the_results": {"notes": ["By their coarse meshes of k-points, the list's energies can be several meV off.", "The magnetic order is undecided, since the lowest states are too close to rank with confidence. One of them has a net moment of 5.0 μB per formula unit, and the values are for another. Spins are parallel out to 5.52 Å, and opposed in all of the Pu–Pu pairs at 5.65 Å and in none at 6.63 Å. The spins form (001) layers 1.9 to 5.2 Å apart, two up and two down.", "This is the lowest state found from 13 collinear starts. The list's distances and energies, per Pu, are from rougher runs with fewer k-points, on the structure relaxed from parallel spins. With the two compared states relaxed and with the full k-points, this state lies 2.0 meV per Pu below parallel spins. The list leaves out further states, from +10.1 up.", "The ground state's bands, in r²SCAN, touch or overlap only slightly, and that functional can close a real gap.", "Spin–orbit coupling takes the ground state's density of states at the Fermi level from 0.13 to 0.17 per eV per atom."]}}